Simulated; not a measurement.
{"formula": "BaTe", "space_group": "P6_3/mmc", "property": "point defect", "of": {"defect": "Sb on Te's site"}, "method": {"name": "r²SCAN+rVV10 supercell at one k-point, searched from several starting structures in PBEsol, corrected for its size, and set against HSE06's band edges", "program": "VASP 6.6.1, with our DFT code for the band edges and the permittivity, and pydefect 0.10.1 for the correction", "known_error": "Twenty-four acceptors' levels were 0.26 eV from measured ones on average, and mostly too deep; formation energies were 0.5 eV off for Schottky and Frenkel pairs, nearly all in halides, and a like calculation of neutral oxygen vacancies was 0.8 eV off."}, "notes": ["Charges from +3 to −1 were calculated, in a supercell of 48 atoms whose images lie 9.6 Å apart. There, at one mean-value k-point, away from Γ, VASP relaxed 14 defect structures with PBEsol, and then, with r²SCAN+rVV10, the best at each charge that the defect held. A relaxation stops, often at its first step in the second functional, once it is predicted to gain under 4 meV more in the first or 8 meV in the second, and that gain is counted. One that runs out of steps may have up to 50 meV left. The size correction (after Kumagai and Oba) uses a static permittivity of 9.3 to 13.2 by axis.", "Only the nearest neighbours are listed, so longer bonds may be left out.", "The remaining notes are on the crystal's structure and ground state.", "The gap in r²SCAN+rVV10 is typically 20 to 30% too narrow, by our tests."], "values": {"host_band_gap_eV": 2.01, "stable_charges": [1, 0, -1], "transition_levels": [{"charges": "+1/0", "above_valence_band_eV": 0.33, "below_conduction_band_eV": 1.68}, {"charges": "0/-1", "above_valence_band_eV": 0.85, "below_conduction_band_eV": 1.16}], "formation_energy_with_fermi_level_at_valence_band_top_eV": {"+2": 0.85, "+1": 0.62, "0": 0.95, "-1": 1.8}, "formation_energy_with_fermi_level_in_mid_gap_eV": 0.8, "growth_for_these_energies": {"favours_the_defect": "most", "chemical_potentials_from_elements_at_0_K_eV": {"Sb": -0.37, "Te": -1.98}, "in_equilibrium_with": ["solid Ba₂Sb₃ from the Materials Project", "solid Ba₄Sb₂Te from our own calculations"]}, "unpaired_electrons": {"+1": 0, "0": 1, "-1": 0}, "capture_of_a_carrier": {"charge_before": 0, "captures": "electron", "zero_phonon_line_eV": 1.16, "relaxation_energy_eV": 0.27, "mean_phonon_energy_meV": 13, "huang_rhys_factor": 21.1, "classical_barrier_to_nonradiative_capture_eV": 0.71, "emission_peak_if_radiative_eV": 0.89, "emission_width_at_300_K_eV": 0.28}}, "structure": {"cell": {"a": 4.803, "c": 8.586}, "sites": [["Ba", "2c", "1/3", "2/3", 0.25], ["Te", "2a", 0, 0, 0]], "relaxed_in": "r²SCAN+rVV10", "starting_structure": "a calculated one from the Alexandria database"}, "ground_state": {"method": "r²SCAN+rVV10", "program": "our DFT code", "energy_above_hull_meV_per_atom": 79, "magnetic_order": "none"}, "notes_on_the_results": {"notes": ["Aligned by the mean electrostatic potential, HSE06's valence-band top lies 0.24 eV below r²SCAN+rVV10's, and its conduction-band bottom 0.24 eV above r²SCAN+rVV10's, whose gap is 1.53 eV with the supercell's settings. These values leave out spin–orbit coupling, which narrows the ground state's gap by 0.09 eV. Unless it is said below, a deep level stays put while those edges move, so its depth changes by that edge's shift.", "At a charge of −1, it has 6 Ba at 3.44 Å, where Te had 6 Ba at 3.51 Å. At a charge of 0, with one unpaired electron and 57% of the atoms' spin on one Sb, it has 6 Ba at 3.51 Å and 2 Te at 4.18 Å, where Te had 6 Ba at 3.51 Å and 2 Te at 4.29 Å. At a charge of +1, it has 1 Te at 3.02 Å and 3 Ba at 3.41 Å, where Te had 6 Ba at 3.51 Å (of which 3 Ba are now 3.87 Å away), and lies 0.6 Å off the site, and one Te atom has moved 0.7 Å towards the defect's site.", "At a charge of 0 the defect can capture an electron from the conduction-band bottom, which frees 1.16 eV. The atoms then move, by 3.8 amu^½ Å in mass-weighted distance, and give 0.27 eV to phonons, so the emission peaks at 0.89 eV. Of that relaxation, 0.04 eV is the correction for the cell's size, mostly for the ions' polarisation beyond it. The motion and its forces are only those within the cell. By the forces that set off that motion, the phonons' mean energy is 13 meV, and so the Huang–Rhys factor is 21. That makes the band 0.14 eV wide at half its height in the cold, and 0.28 eV at 300 K. The two states' parabolas cross 0.71 eV up, which is the classical barrier to capture without light. Any error in HSE06's gap passes into these energies. Stiff modes rule the phonons' mean energy, so the Huang–Rhys factor is a lower bound. In our tests in GaN, this method's emission peaks were 0.15 to 0.9 eV too low.", "With the Fermi level less than 0.21 eV below the conduction-band bottom its energy is below zero, so it would form until it had pushed the Fermi level back.", "The remaining notes are on the crystal's structure and ground state.", "The crystal lies 79 meV per atom above another structure of this formula, a measured one (COD 9008602) in space group Fm-3m."]}, "run_times": {"this_property": ["Our DFT code, r²SCAN single point, 2 runs (4 atoms): 4 s (75 k-points) and 5 s (320 k-points) on 4 vCPUs (AMD EPYC).", "Our DFT code, r²SCAN single point with band energies, 3 runs (4 atoms): from 5 s (75 k-points, bands at 19 k-points) to 7 s (144 k-points, bands at 4 k-points) on 4 vCPUs, summing to 19 s.", "Our DFT code, HSE06 single point with band energies (4 atoms, 75 k-points, bands at 1 k-point): 20 s on 16 vCPUs (Intel Xeon).", "Our DFT code, r²SCAN DFPT Γ-point phonons, permittivity and Born charges with their ground state (4 atoms, 144 k-points, 405-point k-mesh for the density and further k-points of its own for the field's response): 99 s on 4 vCPUs (Intel Xeon).", "pydefect, finite-size charge corrections, 16 runs: 2 to 4 s each on 4 vCPUs, summing to 46 s.", "Its runs, timed or not, include those on the perfect crystal, and any on an element, but not those behind its hull of competing phases."]}}